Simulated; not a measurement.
{"formula": "CaNiCu2", "space_group": "R-3m", "property": "relaxed structure and formation energy", "method": {"name": "r²SCAN", "program": "dft", "known_error": "On alloys and other crystals with few anions or none in our tests, it missed measured formation enthalpies by 0.05 eV per atom and volumes by 1.5% on average. Its competing phases and elements may have used any of our builds. Put on one zero, their energies agreed within 0.13 meV per atom in nine of ten, but about one magnetic run in fifty ended in another state."}, "notes": ["A learned potential took the relaxation's first steps, and DFT finished it. No distortion of lower symmetry was looked for, except any that an order of spins or orbitals brings, so the crystal may be unstable against one.", "The hull is built from a list of measured and predicted phases of these elements, in the same method. Most of those were relaxed by a learned potential and then loosely by DFT, which in a few left the potential's cell as it was.", "In our tests the cohesive energies of 22 transition metals missed by 0.4 eV per atom on average, and a compound carries its elements' errors in proportion.", "The states at the Fermi level are averaged over about 0.1 eV.", "The formation energy is relative to fcc Ca, ferromagnetic fcc Ni and fcc Cu."], "values": {"formation_energy_eV_per_atom": -0.056, "energy_above_hull_meV_per_atom": 61, "cohesive_energy_eV_per_atom": 3.69, "band_gap_eV": 0.0, "states_at_fermi_level_per_eV_per_atom": 0.5, "unenhanced_sommerfeld_coefficient_mJ_per_K2_per_mol_of_atoms": 1.17, "density_g_per_cm3": 5.39, "volume_Å3_per_atom": 17.4, "magnetic_order": "none", "dimensions_of_bonding": 3, "is_polar": false, "nearest_neighbours_Å": {"Ni–Cu": 2.38, "Ca–Cu": 2.81}, "neighbours": {"Ca": "8 Cu (2 at 2.81 and 6 at 3.12 Å) and 6 Ni at 3.38 Å", "Ni": "6 Cu at 2.38 Å and 6 Ca at 3.38 Å [distorted icosahedron]", "Cu": "3 Ni at 2.38 Å, 3 Cu at 2.47 Å and 4 Ca (1 at 2.81 and 3 at 3.12 Å)"}, "lowest_mixture_of_other_formulas": [{"formula": "CaCu5", "space_group": "P6/mmm", "share_of_atoms": 0.562, "formation_energy_eV_per_atom": -0.115, "structure_is_from": "the Materials Project"}, {"formula": "CaNi2", "space_group": "Fd-3m", "share_of_atoms": 0.375, "formation_energy_eV_per_atom": -0.121, "structure_is_from": "the Materials Project"}, {"formula": "CaCu", "space_group": "P2_1/m", "share_of_atoms": 0.062, "formation_energy_eV_per_atom": -0.108, "structure_is_from": "the Materials Project"}], "energy_above_that_mixture_meV_per_atom": 61}, "structure": {"cell": {"a": 4.068, "c": 14.572}, "sites": [["Ca", "3a", 0, 0, 0], ["Ni", "3b", 0, 0, 0.5], ["Cu", "6c", 0, 0, 0.1927]], "relaxed_in": "r²SCAN", "before_relaxation": {"source": "a calculated one from the Alexandria database", "space_group": "R-3m", "cell": {"a": 4.124, "c": 14.531}, "sites": [["Ca", "3a", 0, 0, 0], ["Ni", "3b", 0, 0, 0.5], ["Cu", "6c", 0, 0, 0.1951]]}}, "notes_on_the_results": {"notes": ["Another structure of this formula, one from OQMD in space group R-3m too but with its atoms arranged differently, lies 43 meV per atom below the crystal. That structure has a formation energy of −0.099 eV per atom and 15.1 Å³ per atom, and is listed with 12 atoms in its primitive cell. On its own mesh of k-points, that structure's gap is zero in r²SCAN.", "No lower state came from starting with parallel or opposed spins."]}, "run_times": {"relaxation_and_ground_state": ["The learned potential PET-OMat, first guess at the structure, which DFT may not use (4 atoms): 7 s on 4 vCPUs (Intel Xeon).", "r²SCAN single point, 8 runs: from 4 s (4 atoms, 675 k-points, light settings) to 54 s (8 atoms, 392 k-points, spin-polarised, light settings) on 4 vCPUs (Intel Xeon), summing to 1.8 min.", "r²SCAN single point, 2 runs (8 atoms, spin-polarised, light settings): 12 s (350 k-points) and 13 s (392 k-points) on 16 vCPUs.", "r²SCAN relaxation (4 atoms, 675 k-points, 5 steps): 17 s on 4 vCPUs (Intel Xeon).", "r²SCAN relaxation (4 atoms, 3,584 k-points, 4 steps): 17 s on 16 vCPUs (Intel Xeon).", "r²SCAN single point with band energies (4 atoms, 675 k-points, bands at 366 k-points): 24 s on 4 vCPUs (Intel Xeon).", "Together these used 22 vCPU-minutes."]}}